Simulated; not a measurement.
{"formula": "Pd8Zn3P2", "space_group": "Cmmm", "property": "electric field gradients and quadrupole couplings", "method": {"name": "r²SCAN", "program": "dft", "known_error": "In our tests on 74 crystals, 83 quadrupole couplings of various elements lay typically 10% from the measured ones, and within 25% four times in five, though small ones can be far off."}, "notes": ["The gradients are for atoms at rest. Vzz is the tensor's principal value of largest size. A coupling is the size of eQVzz/h, for the isotope's tabulated quadrupole moment Q (Stone, IAEA, INDC(NDS)-0833, 2021). A site's number counts its element's sites in the structure's order."], "caution": "Some of these results are doubtful; see the notes after them.", "structure": {"cell": {"a": 8.051, "b": 12.482, "c": 3.906}, "sites": [["Pd", "4i", 0, 0.1195, 0], ["Pd", "4i", 0, 0.3456, 0], ["Pd", "8q", 0.2552, 0.1377, 0.5], ["Zn", "2c", 0.5, 0, 0.5], ["Zn", "4g", 0.2621, 0, 0], ["P", "4j", 0, 0.2347, 0.5]], "relaxed_in": "r²SCAN", "starting_structure": "a calculated one from the Alexandria database"}, "values": {"sites": {"Pd1": {"Vzz_1e21_V_per_m2": null}, "Pd2": {"Vzz_1e21_V_per_m2": null}, "Pd3": {"Vzz_1e21_V_per_m2": null}, "Zn1": {"Vzz_1e21_V_per_m2": 3.2, "asymmetry": 0.06, "Vzz_axis": "along c", "isotope": "67Zn", "quadrupole_coupling_size_MHz": 9.45, "highest_NQR_line_MHz": 2.83}, "Zn2": {"Vzz_1e21_V_per_m2": -1.47, "asymmetry": 0.64, "Vzz_axis": "along b", "isotope": "67Zn", "quadrupole_coupling_size_MHz": 4.35, "highest_NQR_line_MHz": 1.22}, "P": {"Vzz_1e21_V_per_m2": 1.12, "asymmetry": 0.42}}}, "ground_state": {"method": "r²SCAN", "program": "dft", "energy_above_hull_meV_per_atom": 70, "magnetic_order": "none"}, "notes_on_the_results": {"notes": ["In 10²¹ V/m², Vzz comes out as +2.29 (asymmetry 0.95) at Pd1, −1.82 (asymmetry 0.51) at Pd2 and +1.16 (asymmetry 0.18) at Pd3. That isn't given as a value, since it's what is left of large parts that cancel, on which our codes have disagreed.", "At P, a coarser mesh of k-points may change the gradient by up to a quarter, or by 0.04 × 10²¹ V/m² where it is small.", "Where the asymmetry is near 1, Vzz's sign and axis say little.", "The remaining notes are on the crystal's structure and ground state.", "The crystal's relaxation moved far from the starting structure."]}, "run_times": {"this_property": ["r²SCAN single point with electric field gradients, 2 runs (13 atoms): 14 s (432 k-points) and 46 s (960 k-points) on 16 vCPUs (Intel Xeon)."]}}